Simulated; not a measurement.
{"formula": "C14H13N2O6V", "space_group": "P-1", "property": "orbital make-up of the electronic states", "method": {"name": "r²SCAN+rVV10, with Löwdin's projections of the states", "program": "our DFT code", "known_error": "In our tests on 61 crystals, our DFT code and VASP agreed within 0.05 eV on a centre and 1 point on a share nine times in ten, but another choice of orbitals often changes a share by 10 to 60% of itself, and typically moves a centre by 0.1 eV, or by 0.3 for an early metal's d and 0.7 for a metal's p."}, "notes": ["Our DFT code projects the states on free atoms' orbitals, made orthogonal by Löwdin's method, and our own script averages over energy, so counts and shares are approximate.", "A shell's centre is the mean energy of the middle 80% of its filled states, over all its element's atoms, and its marks are the means around their 10% and 90% points. Its count includes its share of the bonds, so a formally empty shell has one too.", "What a shell has below the lowest energy that is counted, as in the 2s bands of N, O and F, is left out, so its count can be short.", "Energies are from the valence-band top, and states are counted down to −12 eV. A shell may have gaps between its marks, so its centre is a mean and needn't be a level. Weight in a distant band can pull a mark far out, and the centre too.", "The shares of the highest filled and the lowest empty state are means over any states that are degenerate with them. Those within 0.3 eV can differ, since a flatter band nearby can outweigh that state.", "The rest of the states lies in shells that aren't named, such as most elements' outer s, or in no orbital, as between the atoms. Most metals' empty p shells aren't projected on, so their neighbours' counts and shares take in part of that weight."], "caution": "The crystal's structure or ground state is in some doubt; see the notes after the results.", "structure": {"cell": {"a": 7.452, "b": 9.774, "c": 9.606, "alpha": 94.67, "beta": 99.75, "gamma": 96.89}, "sites": [["N", "2i", 0.0292, 0.1936, 0.3555], ["N", "2i", 0.0603, 0.0595, 0.3284], ["H", "2i", 0.1269, 0.3872, 0.0432], ["H", "2i", 0.1284, 0.3522, 0.569], ["H", "2i", 0.1998, 0.387, 0.23], ["H", "2i", 0.2425, 0.0853, 0.5164], ["H", "2i", 0.3416, 0.6384, 0.9466], ["H", "2i", 0.3558, 0.3734, 0.8278], ["H", "2i", 0.3612, 0.4462, 0.1236], ["H", "2i", 0.3638, 0.1525, 0.2206], ["H", "2i", 0.3867, -0.0143, 0.1412], ["H", "2i", 0.4128, 0.9159, 0.6139], ["H", "2i", 0.4178, 0.5264, 0.3748], ["H", "2i", 0.4477, 0.1361, 0.0575], ["H", "2i", 0.5299, 0.6882, 0.5902], ["V", "2i", 0.1001, 0.0525, 0.8563], ["C", "2i", 0.0953, 0.7786, 0.7484], ["C", "2i", 0.1579, 0.6454, 0.7462], ["C", "2i", 0.1678, 0.4359, 0.6535], ["C", "2i", 0.1814, 0.0149, 0.4219], ["C", "2i", 0.1786, 0.7905, 0.2833], ["C", "2i", 0.2179, 0.4413, 0.1373], ["C", "2i", 0.2407, 0.8819, 0.4078], ["C", "2i", 0.2399, 0.6594, 0.2726], ["C", "2i", 0.2747, 0.5881, 0.8437], ["C", "2i", 0.2807, 0.452, 0.7831], ["C", "2i", 0.3519, 0.0886, 0.1198], ["C", "2i", 0.3676, 0.8438, 0.519], ["C", "2i", 0.3665, 0.625, 0.3834], ["C", "2i", 0.4305, 0.7175, 0.5057], ["O", "2i", 0.0656, 0.8257, 0.1748], ["O", "2i", 0.0915, 0.5527, 0.6304], ["O", "2i", 0.1655, 0.8678, 0.8579], ["O", "2i", 0.1681, 0.0772, 0.0467], ["O", "2i", 0.1662, 0.5769, 0.1518], ["O", "2i", 0.2693, 0.1205, 0.7936]], "relaxed_in": "r²SCAN+rVV10", "starting_structure": "a measured one from the Crystallography Open Database"}, "values": {"filled_shells": {"N 2p": {"electrons_per_atom": 3.3, "centre_eV": -4.77, "lower_mark_eV": -8.9, "upper_mark_eV": -1.1}, "H 1s": {"electrons_per_atom": 0.7, "centre_eV": -5.98, "lower_mark_eV": -9.6, "upper_mark_eV": -3.0}, "V 3d": {"electrons_per_atom": 3.0, "centre_eV": -4.56, "lower_mark_eV": -7.7, "upper_mark_eV": -2.8}, "C 2p": {"electrons_per_atom": 2.6, "centre_eV": -5.46, "lower_mark_eV": -9.5, "upper_mark_eV": -1.3}, "O 2p": {"electrons_per_atom": 4.4, "centre_eV": -4.71, "lower_mark_eV": -8.3, "upper_mark_eV": -2.0}}, "shares_within_0.3_eV_of_the_valence_band_top_percent": {"C 2p": 62, "O 2p": 21, "N 2p": 13, "V 3d": 1, "H 1s": 1, "the rest": 2}, "shares_within_0.3_eV_of_the_conduction_band_bottom_percent": {"V 3d": 67, "O 2p": 21, "C 2p": 8, "N 2p": 1, "H 1s": 1, "the rest": 2}, "shares_of_the_highest_filled_state_percent": {"C 2p": 62, "N 2p": 18, "O 2p": 17, "V 3d": 1, "H 1s": 1, "the rest": 2}, "shares_of_the_lowest_empty_state_percent": {"V 3d": 65, "O 2p": 19, "C 2p": 11, "N 2p": 1, "H 1s": 1, "the rest": 2}}, "ground_state": {"method": "r²SCAN+rVV10", "program": "our DFT code", "energy_above_hull_meV_per_atom": 282, "magnetic_order": "none"}, "notes_on_the_results": {"notes": ["The remaining notes are on the crystal's structure and ground state.", "Its volume ends 7% smaller than in the measured structure from which it began. The calculation leaves out thermal and zero-point expansion.", "In our tests on crystals of molecules, so narrow a gap in r²SCAN+rVV10 was typically 25 to 40% narrower than HSE06's."]}, "run_times": {"this_property": ["Our DFT code, r²SCAN+rVV10 single point with density of states (72 atoms, 36 k-points, 288-point k-mesh for the density of states): 3.1 min on 16 vCPUs (Intel Xeon)."]}}